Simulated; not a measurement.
{"formula": "Ba2CoAuN", "space_group": "P4/mmm", "property": "magnetic moments under pressure", "method": {"name": "r²SCAN, from cells of slightly less and more volume with the shape and atoms relaxed, at 0 K", "program": "dft", "known_error": "In our tests of r²SCAN on three strongly magnetic metals, the net moment's fall with pressure was within 12% of the measured one in two of them, but three times too small in YFe₂, and in 29 crystals whose d ln m/d ln V was 1 or more, another meta-GGA found no magnetic order in half, and typically differed by a factor of two in the rest."}, "notes": ["The values leave out spin–orbit coupling.", "The remaining notes are on the crystal's structure and ground state.", "r²SCAN can give a metal moments that are too large, or that the real one lacks, and can choose the wrong order."], "values": {"log_moment_slope_with_log_volume": 1.08, "hydrostatic_bulk_modulus_GPa": 58.6}, "structure": {"cell": {"a": 5.769, "c": 3.579}, "sites": [["Ba", "2e", 0, 0.5, 0.5], ["Co", "1a", 0, 0, 0], ["Au", "1c", 0.5, 0.5, 0], ["N", "1b", 0, 0, 0.5]], "relaxed_in": "r²SCAN", "starting_structure": "a calculated one from the Alexandria database"}, "ground_state": {"method": "r²SCAN", "program": "dft", "energy_above_hull_meV_per_atom": 35, "magnetic_order": "antiferromagnetic"}, "notes_on_the_results": {"notes": ["With 2% less and more volume (steps of 0.02 in ln V), and the shape and atoms relaxed, in the same magnetic order, the pressure changes by +1.23 and −1.12 GPa, which is a bulk modulus of 58.6 GPa. Each 1% of volume changes a by 0.39% and c by 0.21%.", "The integral of the spin density's size, which is 0.38 μB per atom, changes by −2.16% when squeezed and by +2.18% when stretched, so d ln m/d ln V is 1.08."]}, "run_times": {"this_property": ["r²SCAN relaxation in a fixed cell, 5 runs (10 atoms, 360 k-points, spin-polarised, 1 step): 11 to 15 s each on 16 vCPUs (AMD EPYC), summing to 66 s."]}}